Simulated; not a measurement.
{"formula": "Sc3Mg3PtAu2", "space_group": "P-62m", "property": "Bader charges", "method": {"name": "r²SCAN, with Bader's analysis of the density", "program": "our DFT code", "known_error": "In our tests on over 100 crystals, our DFT code's and VASP's mean charges of an element differed by 0.01 e in the median, and by about 0.3 e at most, in perchlorates, where our DFT code's match a calculation with all the electrons."}, "notes": ["A Bader charge is not an oxidation state: in a salt it's usually smaller, and in an alloy it also counts how the atoms share the space.", "Our own script averages the atoms' charges, and gives any maximum of the density on a bond between two like atoms of a non-metal or metalloid to those atoms.", "Electrons between the atoms, as in an electride, count as an atom's unless the density has a maximum there.", "The values leave out spin–orbit coupling."], "structure": {"cell": {"a": 7.075, "c": 4.101}, "sites": [["Sc", "3f", 0.4027, 0, 0], ["Mg", "3g", 0.753, 0, 0.5], ["Pt", "1a", 0, 0, 0], ["Au", "2d", "1/3", "2/3", 0.5]], "relaxed_in": "r²SCAN", "starting_structure": "a calculated one from the Open Quantum Materials Database"}, "values": {"mean_charges_e": {"Sc": 1.59, "Mg": 1.49, "Pt": -3.71, "Au": -2.76}, "mean_basin_volumes_Å3": {"Sc": 12.5, "Mg": 6.5, "Pt": 43.5, "Au": 38.6}}, "ground_state": {"method": "r²SCAN", "program": "our DFT code", "energy_above_hull_meV_per_atom": 22, "magnetic_order": "none"}, "run_times": {"this_property": ["Our DFT code, r²SCAN single point with Bader charges (9 atoms, 588 k-points): 26 s on 4 vCPUs (AMD EPYC)."]}}